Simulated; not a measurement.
{"series": "A molecule breaks one of a surface atom's bonds (the etchant: HF; the surface: α-cristobalite SiO₂(101) with 4.9 single silanols per nm²; the site: 1; the bond: to *O (a back bond); the atom's end groups: (OH); the atom's bonds to the solid: 3)", "what_changes": "the proton's relay", "about": "These values are gathered from the members' own records, and the series may have further members that aren't given here. A pair of members is compared in the methods that have both. The methods disagree on it if two put it in opposite orders, each by more than any stated margin, and it's otherwise too close to tell if one is within that margin. Signs are counted likewise. A percentage is null where the mean size is within the margin. Agreement between methods doesn't show that they're right.", "quantities": [{"quantity": "the barrier from the lowest earlier minimum on the surface to the saddle, in eV", "methods_and_checks": ["Plane-wave PAW DFT on slabs in the DFT code, with no zero-point terms. A learned potential proposed the structures, r²SCAN+rVV10 converged them, and any other method is a single point on those. Where 17 saddles from the same search were set against experiments, mostly for small molecules on silicon and metals, r²SCAN+rVV10's energy from the gas was off by 0.38 eV on average (70% of their mean size), and too low in 16. Against seven measured activation energies of eliminations from silanes, halodisilanes and germanes in the gas, r²SCAN+rVV10 with zero-point terms was off by 0.18 eV on average (8%), and missed our mark on the changes between like reactions (0.28 eV off, or about 100% of their mean size). On those molecules ωB97M-V (7%) and CCSD(T) (5%) met our marks. The highest step of one atom's removal didn't predict the measured activation energies of eight whole etches of Si and SiO₂, and missed our mark. Three of those, all by halogens or their atoms, had a stage for which no path to a stable product was found, and the other five were off by 0.8 eV on average (about 80%). RPBE has no dispersion term, so can put a state that dispersion binds, as it does a large adsorbed molecule, far too high. The methods' agreement is therefore also counted without it. A value “on a cluster” is a hybrid's on the slab, corrected to the named method on a cluster that is cut from it, and so isn't independent of that hybrid's."], "members": [{"member": "HF", "r²SCAN+rVV10": 1.39, "CCSD(T) on a cluster": 1.61, "HSE06-D3(BJ)": 1.54, "rev-vdW-DF2": 1.38, "RPBE": 1.56, "ωB97M-V": 1.47}, {"member": "H₂O", "r²SCAN+rVV10": 1.2, "CCSD(T) on a cluster": 1.28, "HSE06-D3(BJ)": 1.32, "rev-vdW-DF2": 1.21, "RPBE": 1.35, "ωB97M-V": 1.2}, {"member": "NH₃", "note": "Only a later part of the step has a saddle. In its adsorbed complex a proton is shared or has passed to a base."}, {"member": "a group of the surface", "note": "Its own record lists a doubt.", "r²SCAN+rVV10": 2.06, "CCSD(T) on a cluster": 2.26, "HSE06-D3(BJ)": 2.2, "rev-vdW-DF2": 2.08, "RPBE": 2.45, "ωB97M-V": 2.17}, {"member": "none", "note": "Its own record lists a doubt.", "r²SCAN+rVV10": 1.37, "CCSD(T) on a cluster": 1.51, "HSE06-D3(BJ)": 1.43, "rev-vdW-DF2": 1.33, "RPBE": 1.36, "ωB97M-V": 1.41}], "agreement": {"margin": 0.03, "all methods but CCSD(T) on a cluster and RPBE": {"on_each_member's_sign": {"agree": 4, "disagree": 0}, "on_each_pair's_order": {"agree": 5, "disagree": 0, "too_close_to_tell": 1}}, "all methods": {"on_each_member's_sign": {"agree": 4, "disagree": 0}, "on_each_pair's_order": {"agree": 4, "disagree": 0, "too_close_to_tell": 2}}, "HSE06-D3(BJ) against r²SCAN+rVV10": {"on_each_member's_sign": {"agree": 4, "disagree": 0}, "on_each_pair's_order": {"agree": 5, "disagree": 0, "too_close_to_tell": 1}, "mean_difference": 0.118, "mean_absolute_difference_as_percent_of_the_mean_size": 7.8, "mean_absolute_difference_in_changes_between_members_as_percent_of_their_mean_size": 11.2}, "rev-vdW-DF2 against r²SCAN+rVV10": {"on_each_member's_sign": {"agree": 4, "disagree": 0}, "on_each_pair's_order": {"agree": 5, "disagree": 0, "too_close_to_tell": 1}, "mean_difference": -0.005, "mean_absolute_difference_as_percent_of_the_mean_size": 1.3, "mean_absolute_difference_in_changes_between_members_as_percent_of_their_mean_size": 7.7}, "ωB97M-V against r²SCAN+rVV10": {"on_each_member's_sign": {"agree": 4, "disagree": 0}, "on_each_pair's_order": {"agree": 5, "disagree": 0, "too_close_to_tell": 1}, "mean_difference": 0.0575, "mean_absolute_difference_as_percent_of_the_mean_size": 3.8, "mean_absolute_difference_in_changes_between_members_as_percent_of_their_mean_size": 14.2}, "CCSD(T) on a cluster against r²SCAN+rVV10": {"on_each_member's_sign": {"agree": 4, "disagree": 0}, "on_each_pair's_order": {"agree": 5, "disagree": 0, "too_close_to_tell": 1}, "mean_difference": 0.16, "mean_absolute_difference_as_percent_of_the_mean_size": 10.6, "mean_absolute_difference_in_changes_between_members_as_percent_of_their_mean_size": 18.5}, "RPBE against r²SCAN+rVV10": {"on_each_member's_sign": {"agree": 4, "disagree": 0}, "on_each_pair's_order": {"agree": 4, "disagree": 0, "too_close_to_tell": 2}, "mean_difference": 0.175, "mean_absolute_difference_as_percent_of_the_mean_size": 12.0, "mean_absolute_difference_in_changes_between_members_as_percent_of_their_mean_size": 46.9}}}, {"quantity": "the largest rise on the whole way from the reactants to the products, any desorption included, in eV", "methods_and_checks": ["Plane-wave PAW DFT on slabs in the DFT code, with no zero-point terms. A learned potential proposed the structures, r²SCAN+rVV10 converged them, and any other method is a single point on those. Where 17 saddles from the same search were set against experiments, mostly for small molecules on silicon and metals, r²SCAN+rVV10's energy from the gas was off by 0.38 eV on average (70% of their mean size), and too low in 16. Against seven measured activation energies of eliminations from silanes, halodisilanes and germanes in the gas, r²SCAN+rVV10 with zero-point terms was off by 0.18 eV on average (8%), and missed our mark on the changes between like reactions (0.28 eV off, or about 100% of their mean size). On those molecules ωB97M-V (7%) and CCSD(T) (5%) met our marks. The highest step of one atom's removal didn't predict the measured activation energies of eight whole etches of Si and SiO₂, and missed our mark. Three of those, all by halogens or their atoms, had a stage for which no path to a stable product was found, and the other five were off by 0.8 eV on average (about 80%). RPBE has no dispersion term, so can put a state that dispersion binds, as it does a large adsorbed molecule, far too high. The methods' agreement is therefore also counted without it. A value “on a cluster” is a hybrid's on the slab, corrected to the named method on a cluster that is cut from it, and so isn't independent of that hybrid's."], "members": [{"member": "HF", "r²SCAN+rVV10": 1.39, "CCSD(T) on a cluster": 1.61, "HSE06-D3(BJ)": 1.54, "rev-vdW-DF2": 1.38, "RPBE": 1.56, "ωB97M-V": 1.47}, {"member": "H₂O", "note": "It includes the relay's own desorption. In r²SCAN+rVV10 its surface after the step lies 0.44 eV above the lowest product found, so a better way to the gas may need up to that much less.", "r²SCAN+rVV10": 1.41, "CCSD(T) on a cluster": 1.28, "HSE06-D3(BJ)": 1.43, "rev-vdW-DF2": 1.47, "RPBE": 1.36, "ωB97M-V": 1.27}, {"member": "NH₃", "note": "Only a later part of the step has a saddle. In its adsorbed complex a proton is shared or has passed to a base."}, {"member": "a group of the surface", "note": "Its own record lists a doubt.", "r²SCAN+rVV10": 2.06, "CCSD(T) on a cluster": 2.26, "HSE06-D3(BJ)": 2.2, "rev-vdW-DF2": 2.08, "RPBE": 2.45, "ωB97M-V": 2.17}, {"member": "none", "note": "Its own record lists a doubt.", "r²SCAN+rVV10": 1.37, "CCSD(T) on a cluster": 1.51, "HSE06-D3(BJ)": 1.43, "rev-vdW-DF2": 1.33, "RPBE": 1.36, "ωB97M-V": 1.41}], "agreement": {"margin": 0.03, "all methods but CCSD(T) on a cluster and RPBE": {"on_each_member's_sign": {"agree": 4, "disagree": 0}, "on_each_pair's_order": {"agree": 3, "disagree": 2, "too_close_to_tell": 1}}, "all methods": {"on_each_member's_sign": {"agree": 4, "disagree": 0}, "on_each_pair's_order": {"agree": 3, "disagree": 2, "too_close_to_tell": 1}}, "HSE06-D3(BJ) against r²SCAN+rVV10": {"on_each_member's_sign": {"agree": 4, "disagree": 0}, "on_each_pair's_order": {"agree": 3, "disagree": 0, "too_close_to_tell": 3}, "mean_difference": 0.0925, "mean_absolute_difference_as_percent_of_the_mean_size": 5.9, "mean_absolute_difference_in_changes_between_members_as_percent_of_their_mean_size": 22.5}, "rev-vdW-DF2 against r²SCAN+rVV10": {"on_each_member's_sign": {"agree": 4, "disagree": 0}, "on_each_pair's_order": {"agree": 4, "disagree": 0, "too_close_to_tell": 2}, "mean_difference": 0.0075, "mean_absolute_difference_as_percent_of_the_mean_size": 2.1, "mean_absolute_difference_in_changes_between_members_as_percent_of_their_mean_size": 15.8}, "ωB97M-V against r²SCAN+rVV10": {"on_each_member's_sign": {"agree": 4, "disagree": 0}, "on_each_pair's_order": {"agree": 3, "disagree": 1, "too_close_to_tell": 2}, "mean_difference": 0.0225, "mean_absolute_difference_as_percent_of_the_mean_size": 5.9, "mean_absolute_difference_in_changes_between_members_as_percent_of_their_mean_size": 37.8}, "CCSD(T) on a cluster against r²SCAN+rVV10": {"on_each_member's_sign": {"agree": 4, "disagree": 0}, "on_each_pair's_order": {"agree": 3, "disagree": 1, "too_close_to_tell": 2}, "mean_difference": 0.107, "mean_absolute_difference_as_percent_of_the_mean_size": 11.1, "mean_absolute_difference_in_changes_between_members_as_percent_of_their_mean_size": 53.1}, "RPBE against r²SCAN+rVV10": {"on_each_member's_sign": {"agree": 4, "disagree": 0}, "on_each_pair's_order": {"agree": 3, "disagree": 0, "too_close_to_tell": 3}, "mean_difference": 0.125, "mean_absolute_difference_as_percent_of_the_mean_size": 10.0, "mean_absolute_difference_in_changes_between_members_as_percent_of_their_mean_size": 71.8}}}, {"quantity": "the saddle's energy from the gas, in eV", "methods_and_checks": ["Plane-wave PAW DFT on slabs in the DFT code, with no zero-point terms. A learned potential proposed the structures, r²SCAN+rVV10 converged them, and any other method is a single point on those. Where 17 saddles from the same search were set against experiments, mostly for small molecules on silicon and metals, r²SCAN+rVV10's energy from the gas was off by 0.38 eV on average (70% of their mean size), and too low in 16. Against seven measured activation energies of eliminations from silanes, halodisilanes and germanes in the gas, r²SCAN+rVV10 with zero-point terms was off by 0.18 eV on average (8%), and missed our mark on the changes between like reactions (0.28 eV off, or about 100% of their mean size). On those molecules ωB97M-V (7%) and CCSD(T) (5%) met our marks. The highest step of one atom's removal didn't predict the measured activation energies of eight whole etches of Si and SiO₂, and missed our mark. Three of those, all by halogens or their atoms, had a stage for which no path to a stable product was found, and the other five were off by 0.8 eV on average (about 80%). RPBE has no dispersion term, so can put a state that dispersion binds, as it does a large adsorbed molecule, far too high. The methods' agreement is therefore also counted without it. A value “on a cluster” is a hybrid's on the slab, corrected to the named method on a cluster that is cut from it, and so isn't independent of that hybrid's."], "members": [{"member": "HF", "r²SCAN+rVV10": 0.02, "CCSD(T) on a cluster": 0.44, "HSE06-D3(BJ)": 0.26, "rev-vdW-DF2": 0.14, "RPBE": 0.78, "ωB97M-V": 0.28}, {"member": "H₂O", "r²SCAN+rVV10": -0.28, "CCSD(T) on a cluster": 0.08, "HSE06-D3(BJ)": -0.06, "rev-vdW-DF2": -0.16, "RPBE": 0.65, "ωB97M-V": -0.05}, {"member": "NH₃", "note": "Only a later part of the step has a saddle. In its adsorbed complex a proton is shared or has passed to a base."}, {"member": "a group of the surface", "note": "Its own record lists a doubt.", "r²SCAN+rVV10": 1.34, "CCSD(T) on a cluster": 1.64, "HSE06-D3(BJ)": 1.53, "rev-vdW-DF2": 1.43, "RPBE": 2.04, "ωB97M-V": 1.54}, {"member": "none", "note": "Its own record lists a doubt.", "r²SCAN+rVV10": 0.65, "CCSD(T) on a cluster": 0.89, "HSE06-D3(BJ)": 0.76, "rev-vdW-DF2": 0.68, "RPBE": 0.96, "ωB97M-V": 0.78}], "agreement": {"margin": 0.03, "all methods but CCSD(T) on a cluster and RPBE": {"on_each_member's_sign": {"agree": 3, "disagree": 0, "too_close_to_tell": 1}, "on_each_pair's_order": {"agree": 6, "disagree": 0}}, "all methods": {"on_each_member's_sign": {"agree": 2, "disagree": 1, "too_close_to_tell": 1}, "on_each_pair's_order": {"agree": 6, "disagree": 0}}, "HSE06-D3(BJ) against r²SCAN+rVV10": {"on_each_member's_sign": {"agree": 3, "disagree": 0, "too_close_to_tell": 1}, "on_each_pair's_order": {"agree": 6, "disagree": 0}, "mean_difference": 0.19, "mean_absolute_difference_as_percent_of_the_mean_size": 33.2, "mean_absolute_difference_in_changes_between_members_as_percent_of_their_mean_size": 7.7}, "rev-vdW-DF2 against r²SCAN+rVV10": {"on_each_member's_sign": {"agree": 3, "disagree": 0, "too_close_to_tell": 1}, "on_each_pair's_order": {"agree": 6, "disagree": 0}, "mean_difference": 0.09, "mean_absolute_difference_as_percent_of_the_mean_size": 15.7, "mean_absolute_difference_in_changes_between_members_as_percent_of_their_mean_size": 5.5}, "ωB97M-V against r²SCAN+rVV10": {"on_each_member's_sign": {"agree": 3, "disagree": 0, "too_close_to_tell": 1}, "on_each_pair's_order": {"agree": 6, "disagree": 0}, "mean_difference": 0.205, "mean_absolute_difference_as_percent_of_the_mean_size": 35.8, "mean_absolute_difference_in_changes_between_members_as_percent_of_their_mean_size": 7.7}, "CCSD(T) on a cluster against r²SCAN+rVV10": {"on_each_member's_sign": {"agree": 2, "disagree": 1, "too_close_to_tell": 1}, "on_each_pair's_order": {"agree": 6, "disagree": 0}, "mean_difference": 0.33, "mean_absolute_difference_as_percent_of_the_mean_size": 57.6, "mean_absolute_difference_in_changes_between_members_as_percent_of_their_mean_size": 10.9}, "RPBE against r²SCAN+rVV10": {"on_each_member's_sign": {"agree": 2, "disagree": 1, "too_close_to_tell": 1}, "on_each_pair's_order": {"agree": 6, "disagree": 0}, "mean_difference": 0.675, "mean_absolute_difference_as_percent_of_the_mean_size": 117.9, "mean_absolute_difference_in_changes_between_members_as_percent_of_their_mean_size": 35.0}}}, {"quantity": "the adsorption energy, in eV", "methods_and_checks": ["Plane-wave PAW DFT on slabs in the DFT code, with no zero-point terms. A learned potential proposed the structures, r²SCAN+rVV10 converged them, and any other method is a single point on those. Where 17 saddles from the same search were set against experiments, mostly for small molecules on silicon and metals, r²SCAN+rVV10's energy from the gas was off by 0.38 eV on average (70% of their mean size), and too low in 16. Against seven measured activation energies of eliminations from silanes, halodisilanes and germanes in the gas, r²SCAN+rVV10 with zero-point terms was off by 0.18 eV on average (8%), and missed our mark on the changes between like reactions (0.28 eV off, or about 100% of their mean size). On those molecules ωB97M-V (7%) and CCSD(T) (5%) met our marks. The highest step of one atom's removal didn't predict the measured activation energies of eight whole etches of Si and SiO₂, and missed our mark. Three of those, all by halogens or their atoms, had a stage for which no path to a stable product was found, and the other five were off by 0.8 eV on average (about 80%). RPBE has no dispersion term, so can put a state that dispersion binds, as it does a large adsorbed molecule, far too high. The methods' agreement is therefore also counted without it. A value “on a cluster” is a hybrid's on the slab, corrected to the named method on a cluster that is cut from it, and so isn't independent of that hybrid's."], "members": [{"member": "HF", "r²SCAN+rVV10": -1.37, "CCSD(T) on a cluster": -1.17, "HSE06-D3(BJ)": -1.28, "rev-vdW-DF2": -1.24, "RPBE": -0.78, "ωB97M-V": -1.2}, {"member": "H₂O", "r²SCAN+rVV10": -1.48, "CCSD(T) on a cluster": -1.2, "HSE06-D3(BJ)": -1.38, "rev-vdW-DF2": -1.37, "RPBE": -0.71, "ωB97M-V": -1.25}, {"member": "NH₃", "note": "Its own record lists a doubt. Its path starts with one bond already parted, for which no saddle was located. In its adsorbed complex a proton is shared or has passed to a base.", "r²SCAN+rVV10": -1.86, "CCSD(T) on a cluster": -1.47, "HSE06-D3(BJ)": -1.76, "rev-vdW-DF2": -1.81, "RPBE": -1.02, "ωB97M-V": -1.58}, {"member": "a group of the surface", "note": "Its own record lists a doubt.", "r²SCAN+rVV10": -0.72, "CCSD(T) on a cluster": -0.62, "HSE06-D3(BJ)": -0.67, "rev-vdW-DF2": -0.65, "RPBE": -0.4, "ωB97M-V": -0.63}, {"member": "none", "note": "Its own record lists a doubt.", "r²SCAN+rVV10": -0.72, "CCSD(T) on a cluster": -0.62, "HSE06-D3(BJ)": -0.67, "rev-vdW-DF2": -0.65, "RPBE": -0.4, "ωB97M-V": -0.63}], "agreement": {"margin": 0.03, "all methods but CCSD(T) on a cluster and RPBE": {"on_each_member's_sign": {"agree": 5, "disagree": 0}, "on_each_pair's_order": {"agree": 9, "disagree": 0, "too_close_to_tell": 1}}, "all methods": {"on_each_member's_sign": {"agree": 5, "disagree": 0}, "on_each_pair's_order": {"agree": 8, "disagree": 1, "too_close_to_tell": 1}}, "HSE06-D3(BJ) against r²SCAN+rVV10": {"on_each_member's_sign": {"agree": 5, "disagree": 0}, "on_each_pair's_order": {"agree": 9, "disagree": 0, "too_close_to_tell": 1}, "mean_difference": 0.078, "mean_absolute_difference_as_percent_of_the_mean_size": 6.3, "mean_absolute_difference_in_changes_between_members_as_percent_of_their_mean_size": 4.9}, "rev-vdW-DF2 against r²SCAN+rVV10": {"on_each_member's_sign": {"agree": 5, "disagree": 0}, "on_each_pair's_order": {"agree": 9, "disagree": 0, "too_close_to_tell": 1}, "mean_difference": 0.086, "mean_absolute_difference_as_percent_of_the_mean_size": 7.0, "mean_absolute_difference_in_changes_between_members_as_percent_of_their_mean_size": 6.6}, "ωB97M-V against r²SCAN+rVV10": {"on_each_member's_sign": {"agree": 5, "disagree": 0}, "on_each_pair's_order": {"agree": 9, "disagree": 0, "too_close_to_tell": 1}, "mean_difference": 0.172, "mean_absolute_difference_as_percent_of_the_mean_size": 14.0, "mean_absolute_difference_in_changes_between_members_as_percent_of_their_mean_size": 17.1}, "CCSD(T) on a cluster against r²SCAN+rVV10": {"on_each_member's_sign": {"agree": 5, "disagree": 0}, "on_each_pair's_order": {"agree": 8, "disagree": 0, "too_close_to_tell": 2}, "mean_difference": 0.214, "mean_absolute_difference_as_percent_of_the_mean_size": 17.4, "mean_absolute_difference_in_changes_between_members_as_percent_of_their_mean_size": 25.0}, "RPBE against r²SCAN+rVV10": {"on_each_member's_sign": {"agree": 5, "disagree": 0}, "on_each_pair's_order": {"agree": 8, "disagree": 1, "too_close_to_tell": 1}, "mean_difference": 0.568, "mean_absolute_difference_as_percent_of_the_mean_size": 46.2, "mean_absolute_difference_in_changes_between_members_as_percent_of_their_mean_size": 49.0}}}, {"quantity": "the reaction energy, in eV", "methods_and_checks": ["Plane-wave PAW DFT on slabs in the DFT code, with no zero-point terms. A learned potential proposed the structures, r²SCAN+rVV10 converged them, and any other method is a single point on those. Where 17 saddles from the same search were set against experiments, mostly for small molecules on silicon and metals, r²SCAN+rVV10's energy from the gas was off by 0.38 eV on average (70% of their mean size), and too low in 16. Against seven measured activation energies of eliminations from silanes, halodisilanes and germanes in the gas, r²SCAN+rVV10 with zero-point terms was off by 0.18 eV on average (8%), and missed our mark on the changes between like reactions (0.28 eV off, or about 100% of their mean size). On those molecules ωB97M-V (7%) and CCSD(T) (5%) met our marks. The highest step of one atom's removal didn't predict the measured activation energies of eight whole etches of Si and SiO₂, and missed our mark. Three of those, all by halogens or their atoms, had a stage for which no path to a stable product was found, and the other five were off by 0.8 eV on average (about 80%). RPBE has no dispersion term, so can put a state that dispersion binds, as it does a large adsorbed molecule, far too high. The methods' agreement is therefore also counted without it. A value “on a cluster” is a hybrid's on the slab, corrected to the named method on a cluster that is cut from it, and so isn't independent of that hybrid's. A relay comes back unchanged, so it can't change this energy. Any differences here only show which forms of the surface and the product each case's search found."], "members": [{"member": "HF", "note": "It's to the lowest product found, which is at another bond or site than the path. The path's own is -0.05 eV in r²SCAN+rVV10. ", "r²SCAN+rVV10": -0.53, "CCSD(T) on a cluster": -0.42, "HSE06-D3(BJ)": -0.38, "rev-vdW-DF2": -0.42, "RPBE": -0.14, "ωB97M-V": -0.46}, {"member": "H₂O", "note": "It's to the lowest product found, which is at another bond or site than the path. The path's own is -0.08 eV in r²SCAN+rVV10.", "r²SCAN+rVV10": -0.52, "CCSD(T) on a cluster": -0.41, "HSE06-D3(BJ)": -0.38, "rev-vdW-DF2": -0.4, "RPBE": -0.12, "ωB97M-V": -0.46}, {"member": "NH₃", "note": "Its own record lists a doubt. In its adsorbed complex a proton is shared or has passed to a base. It's to the lowest product found, which is at another bond or site than the path. The path's own is -0.08 eV in r²SCAN+rVV10.", "r²SCAN+rVV10": -0.53, "CCSD(T) on a cluster": -0.42, "HSE06-D3(BJ)": -0.38, "rev-vdW-DF2": -0.42, "RPBE": -0.14, "ωB97M-V": -0.46}, {"member": "a group of the surface", "note": "Its own record lists a doubt. It's to the lowest product found, which is at another bond or site than the path. The path's own is +0.16 eV in r²SCAN+rVV10. ", "r²SCAN+rVV10": -0.53, "CCSD(T) on a cluster": -0.42, "HSE06-D3(BJ)": -0.38, "rev-vdW-DF2": -0.42, "RPBE": -0.14, "ωB97M-V": -0.46}, {"member": "none", "note": "Its own record lists a doubt. It's to the lowest product found, which is at another bond or site than the path. The path's own is +0.06 eV in r²SCAN+rVV10. ", "r²SCAN+rVV10": -0.53, "CCSD(T) on a cluster": -0.42, "HSE06-D3(BJ)": -0.38, "rev-vdW-DF2": -0.42, "RPBE": -0.14, "ωB97M-V": -0.46}], "agreement": {"margin": 0.03, "all methods but CCSD(T) on a cluster and RPBE": {"on_each_member's_sign": {"agree": 5, "disagree": 0}, "on_each_pair's_order": {"agree": 0, "disagree": 0, "too_close_to_tell": 10}}, "all methods": {"on_each_member's_sign": {"agree": 5, "disagree": 0}, "on_each_pair's_order": {"agree": 0, "disagree": 0, "too_close_to_tell": 10}}, "HSE06-D3(BJ) against r²SCAN+rVV10": {"on_each_member's_sign": {"agree": 5, "disagree": 0}, "on_each_pair's_order": {"agree": 0, "disagree": 0, "too_close_to_tell": 10}, "mean_difference": 0.148, "mean_absolute_difference_as_percent_of_the_mean_size": 28.0, "mean_absolute_difference_in_changes_between_members_as_percent_of_their_mean_size": null}, "rev-vdW-DF2 against r²SCAN+rVV10": {"on_each_member's_sign": {"agree": 5, "disagree": 0}, "on_each_pair's_order": {"agree": 0, "disagree": 0, "too_close_to_tell": 10}, "mean_difference": 0.112, "mean_absolute_difference_as_percent_of_the_mean_size": 21.2, "mean_absolute_difference_in_changes_between_members_as_percent_of_their_mean_size": null}, "ωB97M-V against r²SCAN+rVV10": {"on_each_member's_sign": {"agree": 5, "disagree": 0}, "on_each_pair's_order": {"agree": 0, "disagree": 0, "too_close_to_tell": 10}, "mean_difference": 0.068, "mean_absolute_difference_as_percent_of_the_mean_size": 12.9, "mean_absolute_difference_in_changes_between_members_as_percent_of_their_mean_size": null}, "CCSD(T) on a cluster against r²SCAN+rVV10": {"on_each_member's_sign": {"agree": 5, "disagree": 0}, "on_each_pair's_order": {"agree": 0, "disagree": 0, "too_close_to_tell": 10}, "mean_difference": 0.11, "mean_absolute_difference_as_percent_of_the_mean_size": 20.8, "mean_absolute_difference_in_changes_between_members_as_percent_of_their_mean_size": null}, "RPBE against r²SCAN+rVV10": {"on_each_member's_sign": {"agree": 5, "disagree": 0}, "on_each_pair's_order": {"agree": 0, "disagree": 0, "too_close_to_tell": 10}, "mean_difference": 0.392, "mean_absolute_difference_as_percent_of_the_mean_size": 74.2, "mean_absolute_difference_in_changes_between_members_as_percent_of_their_mean_size": null}}}]}